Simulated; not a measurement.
{"formula": "Sr2Au3GaAl4", "space_group": "P-4m2", "property": "plasma frequency and Fermi velocity", "method": {"name": "r²SCAN", "program": "The DFT code and BoltzTraP2 26.3.1", "known_error": "In our tests on 28 metals, its plasma frequencies missed the measured ones by 13% in the median and were mostly too high, most of all in the magnets Fe and FeSn, at 1.7 and 2.6 times the measured."}, "notes": ["BoltzTraP2 interpolated the bands from 637 irreducible k-points. The sums over the Fermi surface are at 300 K, without spin–orbit coupling. The plasma frequency is Drude's, unscreened. All electrons are taken to have one mean free path λ, which isn't calculated. Correlations that make electrons heavier are left out."], "values": {"plasma_frequency_eV": 5.15, "rms_fermi_velocity_1e5_m_per_s": 7.29, "resistivity_times_mean_free_path_1e-16_ohm_m2": 14.2, "lowest_plasma_frequency_eV": 3.27, "highest_plasma_frequency_eV": 5.87, "resistivity_times_mean_free_path_along_best_axis_1e-16_ohm_m2": 11.0, "resistivity_times_mean_free_path_along_worst_axis_1e-16_ohm_m2": 34.3}, "structure": {"cell": {"a": 4.444, "c": 10.707}, "sites": [["Sr", "2g", 0, 0.5, 0.2477], ["Au", "1a", 0, 0, 0], ["Au", "2g", 0, 0.5, 0.6275], ["Ga", "1b", 0.5, 0.5, 0], ["Al", "1c", 0.5, 0.5, 0.5], ["Al", "1d", 0, 0, 0.5], ["Al", "2g", 0, 0.5, 0.8673]], "relaxed_in": "r²SCAN", "starting_structure": "a calculated one from the Alexandria database"}, "ground_state": {"method": "r²SCAN", "program": "dft", "energy_above_hull_meV_per_atom": 7, "magnetic_order": "none"}, "notes_on_the_results": {"notes": ["The plasma frequency is 5.87 eV in the ab plane and 3.27 along c, with a root mean square of 5.15. On their own k-mesh, these sums have 0.40 states per eV and atom at the Fermi level.", "The resistivity times λ is 11.0 × 10⁻¹⁶ Ω m² in the ab plane and 34.3 along c, with a harmonic mean of 14.2."]}, "run_times": {"this_property": ["r²SCAN single point with band energies (10 atoms, 200 k-points, bands at 50 k-points): 20 s on 4 vCPUs (AMD EPYC).", "r²SCAN single point with band energies, 6 runs (10 atoms, 200 k-points): from 11 s (bands at 105 k-points) to 37 s (bands at 320 k-points) on 16 vCPUs (AMD EPYC), summing to 2.7 min.", "BoltzTraP2, band interpolation and Boltzmann transport, 4 runs (10 atoms, 6 bands): from 5 s (50 irreducible k-points) to 10 s (637 irreducible k-points) on 4 vCPUs (AMD EPYC), summing to 29 s.", "Together these used 46 vCPU-minutes."]}}